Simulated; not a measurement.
{"series": "Ir(CH2CHCH)* → Ir* + CH2CHCH* on IrSi(011)", "what_changes": "the layer that covers the face", "about": "These values are gathered from the members' own records, and the series may have further members that aren't given here. A pair of members is compared in the methods that have both. The methods disagree on it if two put it in opposite orders, each by more than any stated margin, and it's otherwise too close to tell if one is within that margin. Signs are counted likewise. A percentage is null where the mean size is within the margin. Agreement between methods doesn't show that they're right.", "quantities": [{"quantity": "the top above the reactants, in eV", "methods_and_checks": ["Plane-wave PAW DFT. rev-vdW-DF2 made the structures and vibrations, from starts that learned potentials proposed, and r²SCAN+rVV10, optB88-vdW and RPBE are single points on those structures. optB88-vdW is close kin to rev-vdW-DF2, so their agreement shows little. RPBE has no dispersion, so it binds large fragments too weakly, to the slab and to each other. A star marks what is adsorbed. Energies are electronic, with no zero-point energy unless they say so. PET-MAD ran with D3 dispersion. A covered cell keeps its whole layer, and no barrier to getting through that is counted. Against 15 barriers of small molecules on Ru, Rh, Ir and NiAl, derived from measurements (three are those of functionals that match molecular beams, one of them RPBE), the mean absolute error was 0.41 eV (46% of the mean size) in rev-vdW-DF2, 0.50 (55%) in r²SCAN+rVV10, 0.35 (39%) in optB88-vdW and 0.16 (18%) in RPBE. On average rev-vdW-DF2 put the 7 from the gas 0.56 eV (77%) too low, the 5 splittings on the surface 0.29 eV (31%) too low and the 3 recombinations 0.28 eV (22%) too high. In rev-vdW-DF2, 29 differences between them of over 0.2 eV (0.87 on average) were 58% off, and 86% had the right sign. So rev-vdW-DF2 missed our pass mark (0.2 eV and 25%, with differences under 50% off and 85% right in sign). RPBE met it. Trends between faces are barely tested. No measured case had a halogen, a precursor or a large ligand, or was on Mo or a silicide. That check is of clean faces. Among spectators only two values were checked, water's binding among O on Ru and CO's barrier to burning among O on Rh (with 0.44 of a layer, against the measured 0.5), and the mean absolute error was 0.18 eV (20% of the mean size) in rev-vdW-DF2, 0.33 (37%) in r²SCAN+rVV10, 0.18 (21%) in optB88-vdW and 0.27 (30%) in RPBE. These are too few for a pass."], "members": [{"member": "none", "rev-vdW-DF2": 1.2, "r²SCAN+rVV10": 1.4, "optB88-vdW": 1.0, "RPBE": 1.12}, {"member": "Si*, 24 in the cell, or 15.3 a nm²", "note": "Its own record lists doubts.", "rev-vdW-DF2": 1.37, "r²SCAN+rVV10": 1.54, "optB88-vdW": 1.23, "RPBE": 1.26}], "agreement": {"margin": 0.05, "all methods but RPBE": {"on_each_member's_sign": {"agree": 2, "disagree": 0}, "on_each_pair's_order": {"agree": 1, "disagree": 0}}, "all methods": {"on_each_member's_sign": {"agree": 2, "disagree": 0}, "on_each_pair's_order": {"agree": 1, "disagree": 0}}, "r²SCAN+rVV10 against rev-vdW-DF2": {"on_each_member's_sign": {"agree": 2, "disagree": 0}, "on_each_pair's_order": {"agree": 1, "disagree": 0}, "mean_difference": 0.185, "mean_absolute_difference_as_percent_of_the_mean_size": 14.4, "mean_absolute_difference_in_changes_between_members_as_percent_of_their_mean_size": 17.6}, "optB88-vdW against rev-vdW-DF2": {"on_each_member's_sign": {"agree": 2, "disagree": 0}, "on_each_pair's_order": {"agree": 1, "disagree": 0}, "mean_difference": -0.17, "mean_absolute_difference_as_percent_of_the_mean_size": 13.2, "mean_absolute_difference_in_changes_between_members_as_percent_of_their_mean_size": 35.3}, "RPBE against rev-vdW-DF2": {"on_each_member's_sign": {"agree": 2, "disagree": 0}, "on_each_pair's_order": {"agree": 1, "disagree": 0}, "mean_difference": -0.095, "mean_absolute_difference_as_percent_of_the_mean_size": 7.4, "mean_absolute_difference_in_changes_between_members_as_percent_of_their_mean_size": 17.6}}}]}